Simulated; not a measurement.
{"formula": "K2Ag2PuSe4", "space_group": "C2/m", "property": "band gap", "method": {"name": "HSE06, without phonons or spin–orbit coupling", "program": "dft", "known_error": "We have no test on such magnets, and in our tests on four magnetic dioxides of actinides HSE06 missed the measured gap by 0.3 eV on average."}, "notes": ["Whether the gap is direct is judged in the zone of the magnetic cell, which is twice as large as the crystal's primitive cell and folds its bands.", "Spin–orbit coupling, which is left out, splits a partly filled f shell, and may change this gap markedly.", "The remaining notes are on the crystal's structure and ground state.", "A partly filled 5f shell has several states in r²SCAN, and a calculation can end in one that is up to 0.1 eV per atom above the lowest, with another gap and another ranking of the magnetic orders.", "r²SCAN puts the filled 5f levels of plutonium too high and the empty ones too low, so the real gap may be much wider than r²SCAN's.", "r²SCAN+rVV10 can choose the wrong magnetic order, or give one to a crystal that really has none."], "caution": "The crystal's structure or ground state is in some doubt; see the notes after the results.", "structure": {"cell": {"a": 15.29, "b": 4.216, "c": 7.842, "beta": 110.57}, "sites": [["K", "4i", 0.1342, 0, 0.5719], ["Ag", "4i", 0.3179, 0, 0.0168], ["Pu", "2a", 0, 0, 0], ["Se", "4i", 0.1952, 0, 0.2038], ["Se", "4i", 0.4908, 0, 0.2428]], "relaxed_in": "r²SCAN+rVV10", "starting_structure": "a calculated one from the Alexandria database"}, "values": {"band_gap_eV": 0.77, "gap_type": "indirect", "least_direct_gap_eV": 0.9, "band_gap_with_spin_orbit_eV": null}, "ground_state": {"method": "r²SCAN+rVV10", "program": "dft", "energy_above_hull_meV_per_atom": 0, "band_gap_eV": 0.25, "band_gap_with_spin_orbit_eV": 0.27, "magnetic_order": "antiferromagnetic"}, "notes_on_the_results": {"notes": ["HSE06 with spin–orbit coupling isn't set up here for magnets. The change that the coupling makes in r²SCAN+rVV10 would leave a gap of 0.79 eV, but what it does to this partly filled shell there needn't hold in HSE06.", "The remaining notes are on the crystal's structure and ground state.", "The ground state's moments on plutonium are the spins alone, without the orbital moments that spin–orbit coupling brings. The real moments on plutonium, and their order, may be quite different, or they may vanish.", "The ground state's band edges weren't searched for again with spin–orbit coupling, so its gap with that may be too wide."]}, "run_times": {"this_property": ["HSE06 single point with band energies, 3 runs (18 atoms, 25 k-points, bands at 5 k-points, spin-polarised): 7.5 to 28 min each on 32 vCPUs, summing to 48 min.", "PBEsol+U single point, 2 runs (18 atoms, 12 k-points, spin-polarised): 55 s to 2.1 min each on 4 vCPUs (Intel Xeon).", "PBEsol+U search for the lowest filling of the orbitals (18 atoms, 12 k-points, spin-polarised, light settings): 8.0 min on 4 vCPUs (Intel Xeon).", "Together these used 26 vCPU-hours."]}}